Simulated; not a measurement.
{"material": "amorphous Sb₁₃P₁₁Te₇₆", "family": "selector and phase-change alloys", "design": {"base": "Te", "second": "Sb", "second_percent": 13, "third": "P", "third_percent": 11, "fourth": null, "fourth_percent": 0}, "nominal_atomic_percent": {"P": 11.0, "Sb": 13.0, "Te": 76.0}, "method": "One cell of this glass, which learned potentials quenched from the melt and DFT then relaxed. One cell's values scatter about the glass's. The melts were cooled under a load, which was chosen to bring six trial glasses near their measured densities. So fast a quench leaves more disorder than a real glass has, and the composition may really crystallise or unmix. VASP then calculated the cells in r²SCAN+rVV10 at one k-point, without spin. A cell counts as relaxed if no force is over 0.15 eV/Å. A learned potential proposes how the ions follow a strain or a field, and directions in which it slides are pinned. That can leave one cell's modulus a fifth too high. The moduli are Voigt's averages, an upper bound. Neighbours are counted within 0.4 Å of the sum of their covalent radii but not across four-membered rings, and their means are over the atoms. The mean bond length averages each kind of bond's median. The formation energy is from the elements' crystals and molecules, whose runs had their own cutoff and k-meshes, with no correction. The electrons' responses are plain r²SCAN's. The spectrum is of independent electrons on a finer mesh, with the empty bands raised by HSE06's shift. Tauc's line is fitted where α is 100,000 to 400,000 per cm. The index is at 1550 nm, from that spectrum alone. The index leaves out the defects' absorption, below the Tauc gap or under 0.25 eV in r²SCAN. A nearly gapless cell's index can be a fifth from the others'.", "check_against_measurements": {"summary": "Against measurements on chalcogenide films and glasses, this method's mean error, and its root-mean-square error in a change, were: density 3% low and 4% (32 cases, and 1 with no value); Young's modulus 14% low and 20% (32 cases); index 7% high and 11% (18 cases); dielectric constant κ 4% high and 24% (8 cases, and 2 with no value); Tauc gap 22% low and 29% (27 cases). Over amorphous materials of all sorts, they were 1% high and 2% for 50 bond lengths, and 1% high and 13% for 53 coordination numbers. Between like materials the Tauc gap did no better than predicting no change. There were too few cases to judge dielectric constant κ. No formation energy or thermal conductivity was compared.", "properties": {"density": {"bar": "met", "least_change_taken_as_resolved": "10%"}, "Young's modulus": {"bar": "missed, with an error in a change of 20%, against a bar of 13% and 44% for predicting no change", "least_change_taken_as_resolved": "22%"}, "refractive index": {"bar": "missed, with an error in a change of 11%, against a bar of 3.5% and 22% for predicting no change", "least_change_taken_as_resolved": "13%"}, "mean bond length": {"bar": "missed, with an error in a change of 2.7% among films, against a bar of 2% and 22% for predicting no change", "least_change_taken_as_resolved": "4%"}, "mean coordination number": {"bar": "missed, with an error in a change of 13% (15% among films), against a bar of 10% and 69% for predicting no change", "least_change_taken_as_resolved": "17%"}}, "failed": {"Tauc gap, between like materials": "an error in a change of 29%, against a bar of 9% and 24% for predicting no change"}}, "atoms_in_the_cell": {"P": 11, "Sb": 13, "Te": 76}, "density_g_per_cm3": 5.555, "youngs_modulus_gpa": 22.173, "mean_coordination": 2.42, "mean_bond_length_angstrom": 2.772, "formation_energy_ev_per_atom": 0.098, "refractive_index": 4.87, "tauc_gap_ev": 0.469, "bulk_modulus_gpa": 17.913, "shear_modulus_gpa": 8.57, "hse06_gap_between_levels_at_gamma_ev": 0.357, "failures": ["It gave no response to a field. Its gap in r²SCAN is under 0.25 eV, which is too narrow for a finite field."], "structure_from_the_learned_potential": {"cubic_cell_side_angstrom": 14.9, "positions_angstrom": {"P": [[8.474, 10.278, 9.59], [13.483, 7.416, 7.861], [5.865, 13.358, 9.996], [8.073, 13.636, 9.922], [14.465, 10.595, 14.257], [6.247, 10.307, 9.178], [3.948, 12.537, 7.542], [11.833, 6.32, 6.889], [8.308, 11.822, 11.217], [6.093, 12.255, 8.043], [6.08, 11.436, 11.215]], "Sb": [[11.058, 3.36, 7.021], [10.775, 1.166, 9.856], [0.349, 2.027, 2.013], [14.742, 1.654, 9.995], [7.013, 2.742, 6.718], [10.712, 1.053, 0.514], [9.402, 4.366, 2.232], [9.604, 10.228, 4.671], [10.233, 9.558, 13.097], [12.079, 9.896, 7.484], [6.918, 2.232, 0.074], [4.416, 14.626, 5.948], [12.435, 7.139, 0.867]], "Te": [[2.995, 9.38, 14.135], [6.626, 13.703, 1.602], [5.432, 2.8, 12.572], [2.363, 6.369, 11.305], [12.687, 9.51, 4.476], [2.336, 3.088, 7.685], [0.309, 5.44, 7.515], [13.09, 1.43, 7.499], [3.08, 5.76, 1.907], [10.705, 6.814, 13.549], [14.371, 13.418, 10.168], [9.96, 7.948, 7.239], [6.265, 8.165, 6.755], [4.94, 2.364, 3.971], [0.041, 6.615, 14.431], [8.879, 1.597, 2.635], [5.034, 10.975, 0.374], [8.224, 8.431, 11.28], [10.492, 3.99, 9.88], [9.292, 1.081, 6.975], [8.718, 5.056, 4.942], [4.243, 4.502, 5.869], [0.622, 5.738, 3.238], [13.033, 3.623, 0.996], [3.461, 12.886, 3.45], [10.094, 12.001, 7.241], [5.85, 6.735, 13.873], [2.594, 11.677, 12.044], [2.159, 1.094, 11.958], [4.147, 1.229, 1.348], [11.79, 12.953, 13.281], [7.004, 4.987, 12.026], [1.579, 0.446, 6.361], [5.114, 6.075, 8.437], [2.397, 3.15, 0.21], [12.137, 9.887, 10.451], [9.628, 8.202, 2.42], [4.578, 8.075, 11.595], [5.364, 1.084, 8.359], [8.421, 0.727, 11.389], [11.737, 13.484, 5.405], [7.671, 4.638, 8.817], [1.124, 10.096, 1.248], [12.814, 0.595, 3.335], [0.993, 14.007, 3.958], [2.423, 13.946, 10.127], [11.38, 12.948, 10.489], [0.368, 10.436, 4.993], [6.803, 10.926, 4.7], [8.675, 10.115, 0.671], [0.78, 9.903, 9.241], [9.327, 13.539, 14.538], [0.175, 0.002, 0.068], [14.737, 11.905, 7.47], [3.684, 8.232, 3.294], [11.961, 3.546, 4.08], [12.377, 9.987, 0.598], [3.434, 10.937, 5.698], [13.368, 13.28, 1.587], [13.559, 4.048, 13.076], [5.969, 8.724, 1.742], [3.424, 13.489, 14.021], [12.456, 6.469, 4.465], [2.947, 8.85, 7.911], [1.508, 7.239, 5.526], [10.414, 12.51, 3.122], [6.117, 13.935, 13.426], [12.595, 7.074, 10.168], [12.782, 1.431, 12.087], [14.62, 4.546, 10.262], [7.212, 13.638, 4.52], [3.558, 4.1, 10.146], [9.52, 3.058, 13.815], [6.27, 6.442, 4.51], [14.615, 8.646, 12.625], [6.641, 4.792, 1.308]]}}, "structure_relaxed_by_dft": {"cubic_cell_side_angstrom": 15.145, "positions_angstrom": {"P": [[8.444, 10.489, 9.962], [13.775, 7.225, 8.008], [6.426, 13.863, 9.586], [8.62, 13.864, 9.938], [14.728, 10.688, 14.602], [6.426, 10.444, 9.011], [4.179, 12.656, 7.767], [12.146, 6.087, 7.032], [8.29, 12.192, 11.408], [6.402, 12.392, 7.91], [6.074, 12.531, 11.358]], "Sb": [[10.921, 2.826, 6.757], [11.13, 1.027, 10.017], [0.494, 2.293, 2.096], [0.018, 1.627, 10.228], [6.864, 2.88, 6.857], [10.971, 0.945, 0.506], [9.457, 4.409, 2.32], [9.19, 9.984, 5.313], [10.169, 9.686, 13.406], [12.149, 9.868, 7.834], [7.233, 2.303, 15.059], [4.468, 14.723, 6.165], [12.443, 7.332, 0.902]], "Te": [[2.907, 9.524, 14.55], [6.875, 13.968, 1.213], [5.782, 2.981, 12.705], [2.377, 6.747, 11.548], [12.702, 9.874, 4.381], [2.539, 2.951, 8.046], [0.463, 5.512, 7.606], [13.18, 1.141, 7.155], [3.086, 6.046, 1.819], [10.578, 6.973, 13.935], [14.194, 13.644, 10.371], [10.259, 7.655, 7.536], [6.8, 8.849, 7.09], [5.028, 2.154, 3.775], [14.87, 6.601, 14.635], [9.439, 1.607, 2.801], [4.983, 11.169, 0.288], [7.975, 8.74, 11.729], [10.808, 3.755, 9.439], [8.855, 0.867, 7.114], [8.693, 4.892, 5.043], [4.353, 4.521, 4.976], [0.691, 6.081, 3.266], [13.326, 3.764, 1.221], [3.784, 13.233, 3.708], [10.082, 11.842, 7.601], [5.769, 6.845, 14.008], [2.344, 12.045, 12.109], [2.115, 1.122, 12.026], [4.222, 1.398, 1.076], [12.281, 13.165, 13.895], [7.211, 5.277, 12.21], [1.742, 0.303, 6.54], [5.311, 6.294, 8.552], [2.397, 3.373, 0.189], [12.308, 9.786, 10.723], [9.74, 8.285, 2.686], [4.563, 8.401, 11.918], [4.842, 1.417, 8.734], [8.745, 0.668, 11.52], [11.7, 13.603, 5.847], [7.678, 4.777, 8.817], [1.055, 10.172, 1.419], [13.413, 0.398, 4.147], [1.164, 14.447, 3.951], [2.781, 14.206, 10.276], [11.692, 12.849, 11.151], [15.136, 10.919, 5.086], [6.809, 11.362, 4.596], [8.812, 10.269, 0.97], [0.791, 10.351, 9.524], [9.532, 13.69, 15.001], [0.141, 0.297, 0.138], [14.627, 12.111, 7.672], [3.959, 8.344, 3.372], [12.474, 3.854, 3.894], [12.484, 10.172, 0.427], [3.319, 11.128, 5.982], [13.692, 13.779, 1.723], [13.487, 4.122, 13.022], [6.121, 8.869, 1.517], [3.423, 13.581, 14.187], [12.718, 6.596, 4.597], [2.865, 9.185, 8.127], [1.616, 7.253, 5.71], [10.866, 12.048, 3.619], [5.915, 14.368, 13.044], [13.09, 6.991, 10.412], [13.015, 1.401, 12.202], [15.086, 4.505, 10.719], [7.815, 13.821, 3.815], [3.786, 4.625, 10.244], [9.844, 3.035, 14.024], [6.301, 6.463, 4.438], [14.967, 8.774, 12.93], [6.749, 4.702, 1.3]]}}, "run_times": ["melt and quench on a learned NEP in LAMMPS, and an anneal on PET-MAD-S 1.6, 6 runs (100 atoms): 860 to 1,432 s each on 4 vCPUs (AMD EPYC).", "r²SCAN+rVV10 relaxation in VASP, 6 runs (100 atoms): 1,136 to 4,174 s each on 16 vCPUs (AMD EPYC).", "a step, with no result, 4 runs: 126 to 144 s each on 16 vCPUs (AMD EPYC, Intel Xeon).", "r²SCAN+rVV10 elastic constants in VASP, 6 runs (100 atoms): 1,254 to 1,994 s each on 16 vCPUs (AMD EPYC, Intel Xeon).", "HSE06 levels in VASP, 4 runs (100 atoms): 228 to 272 s each on 16 vCPUs (AMD EPYC, Intel Xeon).", "r²SCAN optical spectrum in VASP, 4 runs (100 atoms): 625 to 1,184 s each on 16 vCPUs (AMD EPYC, Intel Xeon)."]}